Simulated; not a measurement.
{"formula": "SrCaAuZn", "space_group": "Amm2", "property": "Mössbauer parameters", "of": {"nucleus": "197Au"}, "method": {"name": "r²SCAN", "program": "dft", "known_error": "Those of linear gold(I) were 11 to 38% too small, and those of square-planar gold(III) up to 1.9 mm/s off, most of all where the measured one is near zero."}, "notes": ["Spin–orbit coupling is left out, which can move the gradients at and beside Au. In our tests it moved some heavy elements' by next to nothing, and Bi's in Bi₂Se₃ by over half.", "The line was fitted to shifts from −1.47 to +2.45 mm/s, so one outside that range may be further off."], "structure": {"cell": {"a": 4.485, "b": 4.36, "c": 11.465}, "sites": [["Sr", "2a", 0, 0, 0], ["Ca", "2b", 0.5, 0, 0.2848], ["Au", "2b", 0.5, 0, 0.586], ["Zn", "2a", 0, 0, 0.7121]], "relaxed_in": "r²SCAN", "starting_structure": "a calculated one from the Alexandria database"}, "values": {"sites": {"Au": {"isomer_shift_mm_per_s": null, "quadrupole_splitting_mm_per_s": 2.4, "Vzz_1e21_V_per_m2": 22.6, "asymmetry": 0.05, "Vzz_axis": "along b"}}}, "ground_state": {"method": "r²SCAN", "program": "dft", "energy_above_hull_meV_per_atom": 33, "magnetic_order": "none"}, "notes_on_the_results": {"notes": ["The parameters are for atoms at rest. Velocities are for the γ ray of 77.3 keV. The splitting has the sign of eQVzz, for the ground level's tabulated quadrupole moment Q of +547 mb (Stone, IAEA, INDC(NDS)-0833, 2021).", "At Au the isomer shift comes out as +6.32 mm/s.", "By Löwdin's projections in the DFT code, Au's d orbitals hold 9.71 electrons, and dxy + dx²−y² − (dxz + dyz)/2 − dz² is 0.00, with z along the axis of Vzz. These counts move charge from anions to cations, so they compare only between sites with like neighbours, and to about 0.03 electron. A positive imbalance makes Vzz more positive, but uneven p orbitals, which aren't counted, often outweigh it.", "The isomer shift is against a source in Pt, from the density at the nucleus by a straight line that is fitted to the measured shifts of 12 sites. It misses those by nearly a fifth of their range, so the shift isn't given as a value."]}, "run_times": {"this_property": ["r²SCAN single point with electric field gradients (4 atoms, 9,600 k-points): 3.2 min on 4 vCPUs (Intel Xeon).", "r²SCAN single point with electric field gradients on a coarser k-mesh as a check (4 atoms, 3,600 k-points): 68 s on 4 vCPUs (Intel Xeon).", "r²SCAN single point (4 atoms, 1,944 k-points): 64 s on 4 vCPUs (AMD EPYC).", "Together these used 22 vCPU-minutes."]}}